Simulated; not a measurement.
{"formula": "Dy2O3", "space_group": "R-3c", "property": "electric field gradients and quadrupole couplings", "method": {"name": "r²SCAN", "program": "our DFT code", "known_error": "In our tests on 74 crystals, 83 quadrupole couplings of various elements lay typically 10% from the measured ones, and within 25% four times in five, though small ones can be far off."}, "notes": ["The gradients are for atoms at rest. Vzz is the tensor's principal value of largest size. A coupling is the size of eQVzz/h, for the isotope's tabulated quadrupole moment Q (Stone, IAEA, INDC(NDS)-0833, 2021).", "Any hyperfine field from the 4f moments of Dy is left out.", "The remaining notes are on the crystal's structure and ground state.", "Dy is calculated as trivalent, with its 4f electrons held in the core, so their moment and levels are left out. Its PAW file is pslibrary's, regenerated with an added f projector that was set by agreement with VASP.", "The gap in r²SCAN is usually too narrow, but the 4f levels that are left out, above all Pr's and Tb's, can really lie inside a wide gap, and make the real one narrower still."], "caution": "The crystal's structure or ground state is in some doubt; see the notes after the results.", "structure": {"cell": {"a": 5.78, "c": 15.031}, "sites": [["Dy", "12c", 0, 0, 0.1415], ["O", "18e", 0.2919, 0, 0.25]], "relaxed_in": "r²SCAN", "starting_structure": "a calculated one from the Open Quantum Materials Database"}, "values": {"sites": {"Dy": {"Vzz_1e21_V_per_m2": null}, "O": {"Vzz_1e21_V_per_m2": -0.8, "asymmetry": 0.28, "Vzz_axis": "at 37° to its shortest bond (to Dy)", "isotope": "17O", "quadrupole_coupling_size_MHz": 0.494, "highest_NQR_line_MHz": 0.146}}}, "ground_state": {"method": "r²SCAN", "program": "our DFT code", "energy_above_hull_meV_per_atom": 50, "magnetic_order_without_4f_moments": "none"}, "notes_on_the_results": {"notes": ["In 10²¹ V/m², Vzz comes out as +11.4 (asymmetry 0.00) at Dy. That isn't given as a value, since the 4f electrons are frozen as a round shell, which leaves out their own gradient.", "By Löwdin's projections, O's p orbital along the axis of Vzz holds 1.68 electrons, and the two across it 1.67 each on average. These counts move charge from anions to cations, so they compare only between sites with like neighbours, and to about 0.03 electron. In our tests an imbalance of under 0.2 electron followed the gradient poorly.", "The remaining notes are on the crystal's structure and ground state.", "The crystal lies 50 meV per atom above another structure of this formula, one from the Materials Project in space group Ia-3."]}, "run_times": {"this_property": ["Our DFT code, r²SCAN single point with electric field gradients (10 atoms, 320 k-points): 6 s on 4 vCPUs (AMD EPYC).", "Our DFT code, r²SCAN single point (10 atoms, 320 k-points): 8 s on 4 vCPUs (AMD EPYC).", "Together these used 56 vCPU-seconds."]}}